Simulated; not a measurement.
{"formula": "Y3RhSn3Ge2", "space_group": "P-62m", "property": "optical response and colour of a metal", "method": {"name": "r²SCAN", "program": "dft", "known_error": "In our tests on 21 metals, its reflectance near 633 nm missed the measured one by 4 percentage points in the median, but by 19 to 28 in copper, TiN and AuAl₂, and in an earlier test by 38 in VN."}, "notes": ["The spectrum is that of independent particles, without local fields or spin–orbit coupling. The free electrons' damping isn't calculated, but taken as 0.1 eV. The transitions between bands are smeared by 0.1 eV, and their lifetimes, which would smooth peaks and dips, are left out.", "A reflectance is a flat surface's at normal incidence, and the colour is that of its mirror reflection in daylight. They and ε are means over polarisations. The film is free-standing and has that mean ε, and the sunlight is AM1.5G. The sphere is far smaller than the wavelength, and a value for a range is a mean over photon energy.", "The lowest plasmon is taken as the first energy at which ε₁ rises through zero with an ε₂ under 2, or under 5 if that zero is sharp. The strongest peak of energy loss can lie far higher. Over 8 eV ε₁ often grazes zero, so the plasmon can be many eV wide, and another zero could have counted. Its energy hasn't been tested against measurement."], "values": {"unscreened_plasma_energy_of_free_electrons_eV": 3.8, "least_unscreened_plasma_energy_over_polarisations_eV": 3.21, "polarisation_of_plasmon_and_onset": "across c", "lowest_plasmon_eV": 14.59, "interband_onset_eV": null, "reflectance_percent": {"450 nm": 50, "550 nm": 53, "633 nm": 57, "650 nm": 56}, "permittivity_at_633_nm": {"ε1": -2.6, "ε2": 23}, "interband_ε2": {"0.5 eV": 67, "0.75 eV": 46, "1 eV": 30, "1.25 eV": 20, "1.5 eV": 20, "2 eV": 21, "3 eV": 16, "5 eV": 7.9}, "plasmonic_quality_−ε1/ε2_at_633_nm": 0.11, "colour_CIELAB": {"L*": 78, "a*": 3, "b*": 3, "C*": 4}, "sunlight_absorbed_by_an_opaque_piece_percent": 44, "daylight_through_a_10_nm_film_percent": 24, "width_of_hyperbolic_range_eV": 0.0, "absorption_of_a_small_sphere_in_water_um2_per_um3": {"400 to 700 nm": 13, "700 to 1350 nm": 5.7}, "mean_interband_ε2_from_800_to_2500_nm": 34}, "structure": {"cell": {"a": 7.472, "c": 4.205}, "sites": [["Y", "3f", 0.4059, 0, 0], ["Rh", "1a", 0, 0, 0], ["Sn", "3g", 0.7578, 0, 0.5], ["Ge", "2d", "1/3", "2/3", 0.5]], "relaxed_in": "r²SCAN", "starting_structure": "a calculated one from the Alexandria database"}, "ground_state": {"method": "r²SCAN", "program": "dft", "energy_above_hull_meV_per_atom": 78, "magnetic_order": "none"}, "notes_on_the_results": {"notes": ["The free electrons' plasma energy is 3.80 eV (4.1 across c and 3.2 along c). The plasmon is given for light polarised across c, where the crystal conducts best. That polarisation's ε₁ first rises through zero at 1.35 eV, but with an ε₂ of 23 that is too damped to count as a plasmon. The lowest zero that is sharp, or has little loss, is the plasmon at 14.59 eV.", "Up to 8 eV, the mean ε₂ of the transitions between bands has local peaks of 26 at 1.8 eV and 18 at 3.6 eV. For light polarised across c, the ε₂ of the transitions between bands is already over 1 at 0.3 eV, the lowest energy that is looked at, so no onset is given. A clear window, in which it stays under 1 just above the plasmon, is looked for only where the plasmon lies under 5 eV.", "At 633 nm, by axis, ε is −8.0 + 28i across c and 8.4 + 14i along c. Depending on the polarisation, it reflects 65% across c and 42% along c, a contrast of 22 points by the unrounded values.", "Between 0.5 and 5 eV, a small sphere of it in water absorbs with its most prominent peak at 1.32 eV, where its cross-section for each volume is 7.1 μm² per μm³ and ε is 2.8 + 13i for the polarisation that absorbs most. By 5 eV that cross-section has risen further, to 64. The sphere's plasmon needs ε₁ near −3.5 and a small ε₂.", "From 2.61 eV to 3.23 eV, ε₁ is negative for one polarisation and positive for another, and that is the widest of several such stretches. But to count as hyperbolic it has to be larger in size than ε₂ in both, and no such range is 0.05 eV wide. Within that stretch it comes nearest at 3.08 eV, where ε is −2.3 + 16i across c and 4.7 + 13i along c."]}, "run_times": {"this_property": ["r²SCAN single point with independent-particle optics (9 atoms, 360 k-points, 139 bands, k·p interpolation between the k-points): 82 s on 4 vCPUs (AMD EPYC)."]}}